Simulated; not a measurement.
{"formula": "MgCu5Ge2", "space_group": "P4/mmm", "property": "orbital make-up of the electronic states", "method": {"name": "r²SCAN, with Löwdin's projections of the states", "program": "our DFT code", "known_error": "In our tests on 61 crystals, our DFT code and VASP agreed within 0.05 eV on a centre and 1 point on a share nine times in ten, but another choice of orbitals often changes a share by 10 to 60% of itself, and typically moves a centre by 0.1 eV, or by 0.3 for an early metal's d and 0.7 for a metal's p."}, "notes": ["Our DFT code projects the states on free atoms' orbitals, made orthogonal by Löwdin's method, and our own script averages over energy, so counts and shares are approximate.", "A shell's centre is the mean energy of the middle 80% of its filled states, over all its element's atoms, and its marks are the means around their 10% and 90% points. Its count includes its share of the bonds, so a formally empty shell has one too.", "Energies are from the Fermi level, and states are counted down to −12 eV, or −17 for Ge 4s and Ge 4p. A shell may have gaps between its marks, so its centre is a mean and needn't be a level. Weight in a distant band can pull a mark far out, and the centre too.", "Densities of states are of both spins, and are converged to about 5%, except beside narrow peaks and in dips. Those at the Fermi level are averaged over about 0.1 eV, so beside a steep edge they take in its tail.", "The rest of the states lies in shells that aren't named, such as most elements' outer s, or in no orbital, as between the atoms. Most metals' empty p shells aren't projected on, so their neighbours' counts and shares take in part of that weight."], "structure": {"cell": {"a": 4.059, "c": 6.456}, "sites": [["Mg", "1a", 0, 0, 0], ["Cu", "1d", 0.5, 0.5, 0.5], ["Cu", "4i", 0, 0.5, 0.2679], ["Ge", "1b", 0, 0, 0.5], ["Ge", "1c", 0.5, 0.5, 0]], "relaxed_in": "r²SCAN", "starting_structure": "a calculated one from the Open Quantum Materials Database"}, "values": {"filled_shells": {"Cu 3d": {"electrons_per_atom": 9.8, "centre_eV": -3.64, "lower_mark_eV": -4.9, "upper_mark_eV": -2.4}, "Ge 4s": {"electrons_per_atom": 1.6, "centre_eV": -9.32, "lower_mark_eV": -11.4, "upper_mark_eV": -2.3}, "Ge 4p": {"electrons_per_atom": 3.7, "centre_eV": -4.18, "lower_mark_eV": -7.0, "upper_mark_eV": -0.8}}, "states_at_the_fermi_level_per_eV_per_atom": 0.21, "mean_states_per_eV_per_atom_in_ranges_from_the_fermi_level": {"−1.5 to 0 eV": 0.29, "−0.3 to 0 eV": 0.22, "0 to 0.3 eV": 0.19, "0 to 1.5 eV": 0.25}, "shares_at_the_fermi_level_percent": {"Ge 4p": 46, "Cu 3d": 23, "Ge 4s": 6, "the rest": 24}, "states_at_the_fermi_level_per_eV_per_atom_of_its_element": {"Cu 3d": 0.076, "Ge 4s": 0.052, "Ge 4p": 0.38}}, "ground_state": {"method": "r²SCAN", "program": "our DFT code", "energy_above_hull_meV_per_atom": 109, "magnetic_order": "none"}, "notes_on_the_results": {"notes": ["Within 1.5 eV of the Fermi level the density of states, per eV and atom and averaged over about 0.1 eV, is highest (0.41) at the lower end of that range. Within 1.5 eV of the Fermi level it is lowest (0.18) at +0.25 eV."]}, "run_times": {"this_property": ["Our DFT code, r²SCAN single point with density of states (8 atoms, 486 k-points, 2,560-point k-mesh for the density of states): 86 s on 4 vCPUs (Intel Xeon)."]}}